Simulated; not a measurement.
{"formula": "TiCr2AlC2", "space_group": "P6_3/mmc", "property": "relaxed structure and formation energy", "method": {"name": "r²SCAN", "program": "dft", "known_error": "On magnetic metals in our tests, it missed measured formation enthalpies by 0.08 eV per atom and volumes by 2% on average. Its competing phases and elements may have used any of our builds. Put on one zero, their energies agreed within 0.13 meV per atom in nine of ten, but about one magnetic run in fifty ended in another state."}, "notes": ["A learned potential took the relaxation's first steps, and DFT finished it. No distortion of lower symmetry was looked for, except any that an order of spins or orbitals brings, so the crystal may be unstable against one.", "The hull is built from a list of measured and predicted phases of these elements, in the same method. Most of those were relaxed by a learned potential and then loosely by DFT, which in a few left the potential's cell as it was.", "In our tests the cohesive energies of 22 transition metals missed by 0.4 eV per atom on average, and a compound carries its elements' errors in proportion.", "The states at the Fermi level are averaged over about 0.1 eV.", "Our list of phases has no other structure of this formula, so none was compared.", "r²SCAN puts the magnetic metals Cr, Fe and Co too low in energy beside many of their compounds, so one that has been made can seem unstable, most of all where that element is among its competing phases. In our tests, the formation energies of CoSb, Co₂P, Zr₂Co, HfCo₂, FeGe, FeSi and Cr₃Si lay about 0.1 to 0.2 eV per atom above measured ones, but those of Pt's alloys with Cr or Fe (CrPt₃, FePt, FePt₃ and Fe₃Pt) lay about as far below.", "r²SCAN can give a metal moments that are too large, or that the real one lacks, and can choose the wrong order."], "caution": "Some of these results are doubtful; see the notes after them.", "structure": {"cell": {"a": 2.937, "c": 17.887}, "sites": [["Ti", "2a", 0, 0, 0], ["Cr", "4f", "1/3", "2/3", 0.1316], ["Al", "2b", 0, 0, 0.25], ["C", "4f", "1/3", "2/3", 0.5737]], "relaxed_in": "r²SCAN", "before_relaxation": {"source": "a calculated one from the Materials Cloud three-dimensional crystals database, as copied in the data set Massive Atomic Diversity", "space_group": "P6_3/mmc", "cell": {"a": 2.878, "c": 17.689}, "sites": [["Ti", "2a", 0, 0, 0], ["Cr", "4f", "1/3", "2/3", 0.1321], ["Al", "2b", 0, 0, 0.25], ["C", "4f", "1/3", "2/3", 0.5749]]}}, "values": {"formation_energy_eV_per_atom": -0.433, "energy_above_hull_meV_per_atom": 0, "cohesive_energy_eV_per_atom": 5.51, "band_gap_eV": 0.0, "states_at_fermi_level_per_eV_per_atom": 0.37, "unenhanced_sommerfeld_coefficient_mJ_per_K2_per_mol_of_atoms": 0.87, "density_g_per_cm3": 5.04, "volume_Å3_per_atom": 11.13, "magnetic_order": "antiferromagnetic", "kind_of_order_is_decided_in_this_method": true, "net_moment_μB_per_formula_unit": 0.0, "dimensions_of_bonding": 3, "is_polar": false, "nearest_neighbours_Å": {"Cr–C": 1.99, "Ti–C": 2.15, "Cr–Al": 2.71}, "neighbours": {"Ti": "6 C at 2.15 Å, 6 Cr at 2.90 Å and 6 Ti at 2.94 Å [TiC₆ octahedron, angles 86 to 94°]", "Cr": "3 C at 1.99 Å, 3 Al at 2.71 Å, 3 Ti at 2.90 Å and 6 Cr at 2.94 Å", "Al": "6 Cr at 2.71 Å and 6 Al at 2.94 Å [anticuboctahedron]", "C": "3 Cr at 1.99 Å and 3 Ti at 2.15 Å [CCr₃Ti₃ octahedron, angles 86 to 95°]"}, "lowest_mixture_of_other_formulas": [{"formula": "Ti2Cr2AlC3", "space_group": "P6_3/mmc", "share_of_atoms": 0.667, "formation_energy_eV_per_atom": -0.568, "structure_is_from": "our own calculations"}, {"formula": "Cr4Al", "space_group": "I4/m", "share_of_atoms": 0.139, "formation_energy_eV_per_atom": -0.113, "structure_is_from": "Alexandria"}, {"formula": "CrAl", "space_group": "Pm-3m", "share_of_atoms": 0.111, "formation_energy_eV_per_atom": -0.232, "structure_is_by_analogy": true}, {"formula": "C", "share_of_atoms": 0.083}], "energy_above_that_mixture_meV_per_atom": -12}, "measured": ["Measured: density 5.04 g/cm³ (ceramic)."], "notes_on_the_results": {"notes": ["Through its 6 C, Ti shares edges with 6 Ti and 6 Cr, and corners with 6 Cr. Through its 3 C, Cr shares edges with 3 Ti, and corners with 3 Ti and 6 Cr (Cr–C–Cr 95°). That count leaves out Al.", "The formation energy is relative to ω-Ti (lower in r²SCAN than its usual form), antiferromagnetic bcc Cr, fcc Al and graphite.", "The relaxed crystal is itself among the listed phases, one from our own calculations.", "A non-collinear magnetic order, of which none was calculated, is likely to be lower.", "In its magnetic order, a distortion shifts atoms by up to 0.01 Å, which is averaged out in the structure that is given."]}, "run_times": {"relaxation_and_ground_state": ["r²SCAN single point, 11 runs (12 atoms): from 11 s (507 k-points, light settings) to 29 s (507 k-points, spin-polarised, light settings) on 4 vCPUs (AMD EPYC), summing to 3.3 min.", "r²SCAN single point, 14 runs (spin-polarised): from 4 s (12 atoms, 507 k-points, light settings) to 67 s (48 atoms, 300 k-points) on 16 vCPUs, summing to 6.5 min.", "r²SCAN relaxation, 7 runs (spin-polarised): from 21 s (12 atoms, 507 k-points, 7 steps) to 2.0 min (48 atoms, 100 k-points, 7 steps) on 16 vCPUs, summing to 5.4 min.", "r²SCAN single point (24 atoms, 294 k-points, spin-polarised, light settings): 39 s on 16 vCPUs (Intel Xeon).", "r²SCAN single point with band energies (48 atoms, 300 k-points, bands at 114 k-points, spin-polarised): 2.6 min on 16 vCPUs (AMD EPYC).", "Together these used 4.3 vCPU-hours."]}}